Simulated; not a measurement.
{"series": "elimination from an adsorbed fragment, as the reaction changes (crystal: InAs; face: (110); cover of the other sites: none; site: two bonded surface atoms)", "what_changes": "the reaction", "about": "These values are gathered from the members' own records, and the series may have further members that aren't given here. A pair of members is compared in the methods that have both. The methods disagree on it if two put it in opposite orders, each by more than any stated margin, and it's otherwise too close to tell if one is within that margin. Signs are counted likewise. A percentage is null where the mean size is within the margin. Agreement between methods doesn't show that they're right.", "quantities": [{"quantity": "the barrier from the lowest earlier minimum on the surface to the saddle, in eV", "methods_and_checks": ["Plane-wave PAW DFT on slabs in the DFT code, with no zero-point terms. A learned potential proposed the structures, r²SCAN+rVV10 converged them, and any other method is a single point on those. This sort of step hasn't been checked against measurements. Where 17 of our saddles' energies from the gas were set against experiments, mostly for small molecules on silicon and metals, r²SCAN+rVV10 was off by 0.38 eV on average (70% of their mean size), and too low in 16. On the same structures the error was 0.30 eV (55%) in rev-vdW-DF2, 0.28 eV (51%) in RPBE. RPBE has no dispersion term, so can put a state that dispersion binds, as it does a large adsorbed molecule, far too high. The methods' agreement is therefore also counted without it."], "members": [{"member": "AsH₂* + H* → AsH* + H₂(g), at two bonded surface atoms (In–AsH₂ and As–H)", "r²SCAN+rVV10": 1.61, "HSE06-D3(BJ)": 1.72, "rev-vdW-DF2": 1.45, "RPBE": 1.62, "ωB97M-V": 2.17}, {"member": "PH₂* + H* → PH* + H₂(g), at two bonded surface atoms (In–PH₂ and As–H)", "r²SCAN+rVV10": 1.95, "HSE06-D3(BJ)": 2.09, "rev-vdW-DF2": 1.77, "RPBE": 1.94, "ωB97M-V": 2.57}], "agreement": {"margin": 0.03, "all methods but RPBE": {"on_each_member's_sign": {"agree": 2, "disagree": 0}, "on_each_pair's_order": {"agree": 1, "disagree": 0}}, "all methods": {"on_each_member's_sign": {"agree": 2, "disagree": 0}, "on_each_pair's_order": {"agree": 1, "disagree": 0}}, "HSE06-D3(BJ) against r²SCAN+rVV10": {"on_each_member's_sign": {"agree": 2, "disagree": 0}, "on_each_pair's_order": {"agree": 1, "disagree": 0}, "mean_difference": 0.125, "mean_absolute_difference_as_percent_of_the_mean_size": 7.0, "mean_absolute_difference_in_changes_between_members_as_percent_of_their_mean_size": 8.8}, "rev-vdW-DF2 against r²SCAN+rVV10": {"on_each_member's_sign": {"agree": 2, "disagree": 0}, "on_each_pair's_order": {"agree": 1, "disagree": 0}, "mean_difference": -0.17, "mean_absolute_difference_as_percent_of_the_mean_size": 9.6, "mean_absolute_difference_in_changes_between_members_as_percent_of_their_mean_size": 5.9}, "ωB97M-V against r²SCAN+rVV10": {"on_each_member's_sign": {"agree": 2, "disagree": 0}, "on_each_pair's_order": {"agree": 1, "disagree": 0}, "mean_difference": 0.59, "mean_absolute_difference_as_percent_of_the_mean_size": 33.1, "mean_absolute_difference_in_changes_between_members_as_percent_of_their_mean_size": 17.6}, "RPBE against r²SCAN+rVV10": {"on_each_member's_sign": {"agree": 2, "disagree": 0}, "on_each_pair's_order": {"agree": 1, "disagree": 0}, "mean_difference": 0.0, "mean_absolute_difference_as_percent_of_the_mean_size": 0.6, "mean_absolute_difference_in_changes_between_members_as_percent_of_their_mean_size": 5.9}}}, {"quantity": "the largest rise on the whole way from the reactants to the products, any desorption included, in eV", "methods_and_checks": ["Plane-wave PAW DFT on slabs in the DFT code, with no zero-point terms. A learned potential proposed the structures, r²SCAN+rVV10 converged them, and any other method is a single point on those. This sort of step hasn't been checked against measurements. Where 17 of our saddles' energies from the gas were set against experiments, mostly for small molecules on silicon and metals, r²SCAN+rVV10 was off by 0.38 eV on average (70% of their mean size), and too low in 16. On the same structures the error was 0.30 eV (55%) in rev-vdW-DF2, 0.28 eV (51%) in RPBE. RPBE has no dispersion term, so can put a state that dispersion binds, as it does a large adsorbed molecule, far too high. The methods' agreement is therefore also counted without it."], "members": [{"member": "AsH₂* + H* → AsH* + H₂(g), at two bonded surface atoms (In–AsH₂ and As–H)", "r²SCAN+rVV10": 1.61, "HSE06-D3(BJ)": 1.72, "rev-vdW-DF2": 1.45, "RPBE": 1.62, "ωB97M-V": 2.17}, {"member": "PH₂* + H* → PH* + H₂(g), at two bonded surface atoms (In–PH₂ and As–H)", "r²SCAN+rVV10": 1.95, "HSE06-D3(BJ)": 2.09, "rev-vdW-DF2": 1.77, "RPBE": 1.94, "ωB97M-V": 2.57}], "agreement": {"margin": 0.03, "all methods but RPBE": {"on_each_member's_sign": {"agree": 2, "disagree": 0}, "on_each_pair's_order": {"agree": 1, "disagree": 0}}, "all methods": {"on_each_member's_sign": {"agree": 2, "disagree": 0}, "on_each_pair's_order": {"agree": 1, "disagree": 0}}, "HSE06-D3(BJ) against r²SCAN+rVV10": {"on_each_member's_sign": {"agree": 2, "disagree": 0}, "on_each_pair's_order": {"agree": 1, "disagree": 0}, "mean_difference": 0.125, "mean_absolute_difference_as_percent_of_the_mean_size": 7.0, "mean_absolute_difference_in_changes_between_members_as_percent_of_their_mean_size": 8.8}, "rev-vdW-DF2 against r²SCAN+rVV10": {"on_each_member's_sign": {"agree": 2, "disagree": 0}, "on_each_pair's_order": {"agree": 1, "disagree": 0}, "mean_difference": -0.17, "mean_absolute_difference_as_percent_of_the_mean_size": 9.6, "mean_absolute_difference_in_changes_between_members_as_percent_of_their_mean_size": 5.9}, "ωB97M-V against r²SCAN+rVV10": {"on_each_member's_sign": {"agree": 2, "disagree": 0}, "on_each_pair's_order": {"agree": 1, "disagree": 0}, "mean_difference": 0.59, "mean_absolute_difference_as_percent_of_the_mean_size": 33.1, "mean_absolute_difference_in_changes_between_members_as_percent_of_their_mean_size": 17.6}, "RPBE against r²SCAN+rVV10": {"on_each_member's_sign": {"agree": 2, "disagree": 0}, "on_each_pair's_order": {"agree": 1, "disagree": 0}, "mean_difference": 0.0, "mean_absolute_difference_as_percent_of_the_mean_size": 0.6, "mean_absolute_difference_in_changes_between_members_as_percent_of_their_mean_size": 5.9}}}, {"quantity": "the reaction energy, in eV", "methods_and_checks": ["Plane-wave PAW DFT on slabs in the DFT code, with no zero-point terms. A learned potential proposed the structures, r²SCAN+rVV10 converged them, and any other method is a single point on those. This sort of step hasn't been checked against measurements. Where 17 of our saddles' energies from the gas were set against experiments, mostly for small molecules on silicon and metals, r²SCAN+rVV10 was off by 0.38 eV on average (70% of their mean size), and too low in 16. On the same structures the error was 0.30 eV (55%) in rev-vdW-DF2, 0.28 eV (51%) in RPBE. RPBE has no dispersion term, so can put a state that dispersion binds, as it does a large adsorbed molecule, far too high. The methods' agreement is therefore also counted without it."], "members": [{"member": "AsH₂* + H* → AsH* + H₂(g), at two bonded surface atoms (In–AsH₂ and As–H)", "r²SCAN+rVV10": 0.61, "HSE06-D3(BJ)": 0.69, "rev-vdW-DF2": 0.45, "RPBE": 0.38, "ωB97M-V": 0.74}, {"member": "PH₂* + H* → PH* + H₂(g), at two bonded surface atoms (In–PH₂ and As–H)", "r²SCAN+rVV10": 0.8, "HSE06-D3(BJ)": 0.89, "rev-vdW-DF2": 0.64, "RPBE": 0.57, "ωB97M-V": 0.94}], "agreement": {"margin": 0.03, "all methods but RPBE": {"on_each_member's_sign": {"agree": 2, "disagree": 0}, "on_each_pair's_order": {"agree": 1, "disagree": 0}}, "all methods": {"on_each_member's_sign": {"agree": 2, "disagree": 0}, "on_each_pair's_order": {"agree": 1, "disagree": 0}}, "HSE06-D3(BJ) against r²SCAN+rVV10": {"on_each_member's_sign": {"agree": 2, "disagree": 0}, "on_each_pair's_order": {"agree": 1, "disagree": 0}, "mean_difference": 0.085, "mean_absolute_difference_as_percent_of_the_mean_size": 12.1, "mean_absolute_difference_in_changes_between_members_as_percent_of_their_mean_size": 5.3}, "rev-vdW-DF2 against r²SCAN+rVV10": {"on_each_member's_sign": {"agree": 2, "disagree": 0}, "on_each_pair's_order": {"agree": 1, "disagree": 0}, "mean_difference": -0.16, "mean_absolute_difference_as_percent_of_the_mean_size": 22.7, "mean_absolute_difference_in_changes_between_members_as_percent_of_their_mean_size": 0.0}, "ωB97M-V against r²SCAN+rVV10": {"on_each_member's_sign": {"agree": 2, "disagree": 0}, "on_each_pair's_order": {"agree": 1, "disagree": 0}, "mean_difference": 0.135, "mean_absolute_difference_as_percent_of_the_mean_size": 19.1, "mean_absolute_difference_in_changes_between_members_as_percent_of_their_mean_size": 5.3}, "RPBE against r²SCAN+rVV10": {"on_each_member's_sign": {"agree": 2, "disagree": 0}, "on_each_pair's_order": {"agree": 1, "disagree": 0}, "mean_difference": -0.23, "mean_absolute_difference_as_percent_of_the_mean_size": 32.6, "mean_absolute_difference_in_changes_between_members_as_percent_of_their_mean_size": 0.0}}}]}